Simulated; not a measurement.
{"formula": "Y2TaRh4Ge3", "space_group": "P-4m2", "property": "plasma frequency and Fermi velocity", "method": {"name": "r²SCAN", "program": "The DFT code and BoltzTraP2 26.3.1", "known_error": "In our tests on 28 metals, its plasma frequencies missed the measured ones by 13% in the median and were mostly too high, most of all in the magnets Fe and FeSn, at 1.7 and 2.6 times the measured."}, "notes": ["BoltzTraP2 interpolated the bands from 276 irreducible k-points. The sums over the Fermi surface are at 300 K, without spin–orbit coupling. The plasma frequency is Drude's, unscreened. All electrons are taken to have one mean free path λ, which isn't calculated. Correlations that make electrons heavier are left out."], "values": {"plasma_frequency_eV": 2.38, "rms_fermi_velocity_1e5_m_per_s": 2.82, "resistivity_times_mean_free_path_1e-16_ohm_m2": 26.7, "lowest_plasma_frequency_eV": 1.33, "highest_plasma_frequency_eV": 2.76, "resistivity_times_mean_free_path_along_best_axis_1e-16_ohm_m2": 19.8, "resistivity_times_mean_free_path_along_worst_axis_1e-16_ohm_m2": 87.6}, "structure": {"cell": {"a": 4.1, "c": 10.649}, "sites": [["Y", "2g", 0, 0.5, 0.2635], ["Ta", "1a", 0, 0, 0], ["Rh", "1c", 0.5, 0.5, 0.5], ["Rh", "1d", 0, 0, 0.5], ["Rh", "2g", 0, 0.5, 0.8584], ["Ge", "1b", 0.5, 0.5, 0], ["Ge", "2g", 0, 0.5, 0.6285]], "relaxed_in": "r²SCAN", "starting_structure": "a calculated one from the Alexandria database"}, "ground_state": {"method": "r²SCAN", "program": "dft", "energy_above_hull_meV_per_atom": 41, "magnetic_order": "none"}, "notes_on_the_results": {"notes": ["The plasma frequency is 2.76 eV in the ab plane and 1.33 along c, with a root mean square of 2.38. On their own k-mesh, these sums have 0.49 states per eV and atom at the Fermi level.", "The resistivity times λ is 19.8 × 10⁻¹⁶ Ω m² in the ab plane and 87.6 along c, with a harmonic mean of 26.7."]}, "run_times": {"this_property": ["r²SCAN single point with band energies (10 atoms, 256 k-points, bands at 50 k-points): 29 s on 4 vCPUs (AMD EPYC).", "r²SCAN single point with band energies, 4 runs (10 atoms, 256 k-points): from 11 s (bands at 126 k-points) to 32 s (bands at 320 k-points) on 16 vCPUs (AMD EPYC), summing to 81 s.", "BoltzTraP2, band interpolation and Boltzmann transport, 3 runs (10 atoms, 6 bands): from 3 s (50 irreducible k-points) to 3 s (276 irreducible k-points) on 4 vCPUs (AMD EPYC), summing to 9 s.", "Together these used 24 vCPU-minutes."]}}